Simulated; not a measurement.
{"step": "BH2OC(CH3)(CHC(CH3)(O))* → BHOC(CH3)(CHC(CH3)(O))* + H*", "face": "Ru(10-11)", "about": "Part of a network of reactions for the thermal atomic layer deposition of Ru on itself. The slab was cut from the crystal at rev-vdW-DF2's lattice (a = 2.711, c = 4.276 Å), and is 6.5 Å thick, with its lowest 50% of atoms held. In rev-vdW-DF2 its surface energy is 10% above that of the lowest face that was tried, (0001). In rev-vdW-DF2's tests of this slab with Cl, CO and an adatom, a finer k-mesh than the energies' moved an energy of adsorption by up to 0.02 eV (1.0%), a wider cell (where the site was the same) by 0.008 eV (0.4%), and more held layers by 0.09 eV (4.8%), where the percentages are of those energies' mean size.", "method": "Plane-wave PAW DFT in our DFT code. rev-vdW-DF2 made the structures and vibrations, from starts that learned potentials proposed, and r²SCAN+rVV10, optB88-vdW and RPBE are single points on those structures. optB88-vdW is close kin to rev-vdW-DF2, so their agreement shows little, and RPBE has no dispersion, so it binds large fragments too weakly. A star marks what is adsorbed. Each fragment is alone in its cell on a clean face, where a film that grows is crowded and rough. Energies are electronic, with no zero-point energy unless they say so. The slab is Ru56, with its lowest 28 atoms held, in a cell of 0.93 nm² by 22.5 Å, with a dipole correction. Its k-mesh is 2×2 shifted for structures and 3×3 for energies, which are extrapolated from a Gaussian smearing of 0.2 eV. Each energy had a search for lower electronic states. rev-vdW-DF2's also tested for a magnet, and the other methods have spin only where it found one. Wavenumbers are with the slab held still, so by the reduced mass the stretch of a bond to one of its atoms is too low, by up to about half where that atom is much the lighter. Reactants and products are each at their lowest found, and apart, from runs that aren't among those timed here. Free molecules and solids were relaxed in rev-vdW-DF2 too, in cells and meshes of their own, and each method has one cutoff for them and the slab. Atoms count as bonded within 1.22 times the sum of their covalent radii plus 0.1 Å, and hollows of different stacking aren't told apart.", "search": "The learned potential PET-MAD began 18 scans and 40 guesses with the bonds half made, and refined the lowest, which it also tried at 24 other places. Another learned potential climbed from 32 copies of the lowest tops. DFT tried 3 of the lowest paths, and a lower one may exist. Moves between sites and conformers are taken to be faster than the step. One calculator jumped between all these structures, which is the likely cause of any warning on its trajectory's energy.", "known_errors": ["Against 15 barriers of small molecules on Ru, Rh, Ir and NiAl, derived from measurements (three are those of functionals that match molecular beams, one of them RPBE), the mean absolute error was 0.41 eV (46% of the mean size) in rev-vdW-DF2, 0.50 (55%) in r²SCAN+rVV10, 0.35 (39%) in optB88-vdW and 0.16 (18%) in RPBE. On average rev-vdW-DF2 put the 7 from the gas 0.56 eV (77%) too low, the 5 splittings on the surface 0.29 eV (31%) too low and the 3 recombinations 0.28 eV (22%) too high. In rev-vdW-DF2, 29 differences between them of over 0.2 eV (0.87 on average) were 58% off, and 86% had the right sign. So rev-vdW-DF2 missed our pass mark (0.2 eV and 25%, with differences under 50% off and 85% right in sign). RPBE met it. Trends between faces are barely tested. No measured case had a halogen, a precursor or a large ligand, or was on Mo or a silicide.", "A random 162 steps were searched again on PET-MAD alone, about three times as hard and from another seed. In rev-vdW-DF2 its top was over 0.1 eV lower (about 14% of a typical barrier) in 24, and that much higher in 11. Only 10 of the lower ones were converged saddles that lead to the products, and those were at most 0.5 eV lower.", "As a test of the program alone, VASP made r²SCAN+rVV10 single points on the same structures for 1099 steps of smaller fragments without spin. Its barriers differed from our DFT code's by a mean 0.004 eV (0.6% of their mean size), and by at most 0.03."], "outcome": "The top is a saddle that was converged on DFT's forces, with a negative curvature along its mode. DFT relaxations from its two sides gave the structures before and after it. Those could stop at 0.05 eV/Å, so either may be a shelf and no true minimum.", "top_above_the_reactants_eV": {"rev-vdW-DF2": -0.04, "r²SCAN+rVV10": -0.05, "optB88-vdW": 0.01, "RPBE": -0.02, "range": "0.06 eV, of values near zero (0.06 eV without RPBE)"}, "top_above_the_free_molecule_eV": {"rev-vdW-DF2": -2.95, "r²SCAN+rVV10": -3.5, "optB88-vdW": -2.74, "RPBE": -0.87, "range": "2.63 eV, 105% of their mean size (0.76 eV without RPBE)", "signs": "agree"}, "reaction_energy_eV": {"rev-vdW-DF2": -0.38, "r²SCAN+rVV10": -0.48, "optB88-vdW": -0.23, "RPBE": -0.26, "range": "0.25 eV, 74% of their mean size (0.25 eV without RPBE)", "signs": "agree"}, "rates": {"about": "By transition-state theory, at kT/h over the highest in free energy of the top and the two sides, with no tunnelling, diffusion or count of equivalent paths. Where two fragments meet, a constant is per site, and is to be multiplied by both coverages. The adsorbate's atoms vibrate harmonically on a rigid slab, with imaginary modes and those under 50 cm⁻¹ raised to that, which understates the entropy of what is loosely bound.", "°C": [200, 300, 400], "forward": {"rev-vdW-DF2_zero_point_change_to_the_top_eV": -0.06, "rev-vdW-DF2_prefactor_over_the_top_at_300_°C_per_s": "4.2e+12", "log10_rate_constant_per_s": {"rev-vdW-DF2": [13.0, 13.1, 13.1], "r²SCAN+rVV10": [13.0, 13.1, 13.1], "optB88-vdW": [13.0, 13.0, 13.0], "RPBE": [13.0, 13.1, 13.1], "range": [0.0, 0.1, 0.1], "range_without_RPBE": [0.0, 0.1, 0.1]}}, "backward": {"rev-vdW-DF2_zero_point_change_to_the_top_eV": 0.03, "rev-vdW-DF2_prefactor_over_the_top_at_300_°C_per_s": "1.7e+13", "log10_rate_constant_per_s": {"rev-vdW-DF2": [8.6, 9.6, 10.3], "r²SCAN+rVV10": [7.5, 8.7, 9.5], "optB88-vdW": [10.2, 10.9, 11.3], "RPBE": [9.9, 10.7, 11.2], "range": [2.7, 2.2, 1.8], "range_without_RPBE": [2.7, 2.2, 1.8]}}, "from_the_gas": {"about": "Of an ideal gas that is trapped at every collision, and then either leaves or takes this step, on 15 sites a nm².", "collisions_per_site_and_s_at_10_Pa": [7600.0, 6900.0, 6400.0], "log10_chance_per_collision": {"rev-vdW-DF2": [0.0, 0.0, 0.0], "r²SCAN+rVV10": [0.0, 0.0, 0.0], "optB88-vdW": [0.0, 0.0, 0.0], "RPBE": [0.0, 0.0, 0.0], "range": [0.0, 0.0, 0.0], "range_without_RPBE": [0.0, 0.0, 0.0]}}}, "in_rev-vdW-DF2": {"apart": {"BH2OC(CH3)(CHC(CH3)(O))*": "B to 2 Ru; H to 1 Ru (×2); C to 1 Ru (×3); O to 1 Ru", "BHOC(CH3)(CHC(CH3)(O))*": "B to 3 Ru; H to 1 Ru (×2); C to 1 Ru (×3); C to 2 Ru; O to 2 Ru", "H*": "H to 3 Ru"}, "along_the_path": {"before": {"eV_against_the_top_on_the_structures_mesh": -0.01, "parting_B1–H2_Å": 1.49, "bonded": "B to 2 Ru; H to 1 Ru (×2); C to 1 Ru (×3); O to 2 Ru"}, "top": {"eV_against_the_top_on_the_structures_mesh": 0.0, "parting_B1–H2_Å": 1.7, "bonded": "B to 2 Ru; H to 1 Ru (×2); C to 1 Ru (×3); O to 2 Ru"}, "after": {"eV_against_the_top_on_the_structures_mesh": -1.03, "parting_B1–H2_Å": 3.37, "bonded": "B to 4 Ru; H to 3 Ru (×2); C to 1 Ru (×3); O to 2 Ru"}}, "at_the_top": {"bonds_to_the_slab_Å": {"B1–Ru(s)": [2.13, 2.14], "H2–Ru(s)": [1.66], "H3–Ru(s)": [1.74], "C5–Ru(s)": [2.18], "C10–Ru(s)": [2.21], "C12–Ru(s)": [2.27], "O17–Ru(s)": [2.15, 2.17]}, "own_bonds_Å": {"B1–H3": 1.42, "B1–O4": 1.37, "O4–C5": 1.45, "C5–C6": 1.52, "C5–C10": 1.49, "C10–C12": 1.43, "C12–C13": 1.51, "C12–O17": 1.37}, "bader_charge_e": -0.83, "bader_charges_e": {"B1": 1.14, "O4": -1.3, "C5": 0.31, "C6": 0.03, "C10": -0.12, "C12": 0.45, "C13": 0.03, "O17": -0.99}, "work_function_eV": {"clean": 5.2, "with_it": 4.62}, "d_band_centre_of_the_bonded_atoms_when_clean_eV": -1.38, "largest_move_of_a_slab_atom_Å": 0.15, "wavenumbers_cm-1": "248i 84 109 132 169 190 205 211 254 281 310 322 347 383 414 444 447 479 512 556 606 649 745 812 839 916 988 992 1005 1028 1113 1138 1150 1223 1258 1337 1351 1395 1407 1411 1423 1425 1658 1832 2898 2918 2964 2981 3009 3014 3025", "structure_Å": "B1 0.00 0.00 1.43; H2 -1.09 -1.28 1.69; H3 -0.81 1.12 1.77; O4 0.97 -0.12 2.39; C5 1.98 -1.07 1.97; C6 1.83 -2.33 2.79; H7 0.85 -2.81 2.61; H8 2.62 -3.07 2.55; H9 1.90 -2.07 3.87; C10 3.34 -0.47 2.10; H11 4.06 -1.08 2.64; C12 3.69 0.92 2.07; C13 4.79 1.42 2.97; H14 5.25 2.34 2.58; H15 4.36 1.64 3.96; H16 5.58 0.67 3.09; O17 2.84 1.89 1.62; Ru(s) -0.84 1.39 0.05; Ru(s) -0.87 -1.38 0.04; Ru(s) 1.79 -1.36 -0.19; Ru(s) 4.12 -0.07 0.07; Ru(s) 1.85 1.38 -0.24; Ru(s) 4.03 2.73 0.03"}}, "notes": ["Past the top further bonds part, to give BOC(CH3)(CHC(CH3)(O))* + 2 H*, so the path doesn't end at the equation's products, and any backward rate follows only from detailed balance.", "No barrier was sought between the gas and its adsorbed state.", "In rev-vdW-DF2, r²SCAN+rVV10 the top lies below the reactants or the products, so the barrier is only the rise to the higher of those."], "run_times": ["a search for a fragment's poses with the learned potential PET-MAD (73 atoms): 570 s on 16 vCPUs (AMD EPYC).", "a search for a step's saddles with the learned potential PET-MAD (73 atoms): 575 s on 16 vCPUs (Intel Xeon).", "rev-vdW-DF2 search for a saddle and its ends in our DFT code, with the learned potential PET-MAD choosing the steps, 2 runs (73 atoms): 196 to 1,020 s each on 16 vCPUs (AMD EPYC).", "rev-vdW-DF2 relaxation of a slab in our DFT code (56 atoms): 27 s on 16 vCPUs (AMD EPYC).", "rev-vdW-DF2 single point on a slab in our DFT code, with a search for lower electronic states, 3 runs (56 to 73 atoms): 19 to 248 s each on 16 vCPUs (AMD EPYC, Intel Xeon).", "r²SCAN+rVV10 single point on a slab in our DFT code, with a search for lower electronic states, 2 runs (56 to 73 atoms): 134 to 221 s each on 16 vCPUs (AMD EPYC).", "optB88-vdW single point on a slab in our DFT code, with a search for lower electronic states, 2 runs (56 to 73 atoms): 45 to 47 s each on 16 vCPUs (AMD EPYC).", "RPBE single point on a slab in our DFT code, with a search for lower electronic states, 2 runs (56 to 73 atoms): 56 to 65 s each on 16 vCPUs (Intel Xeon).", "searches for saddles and their ends with a learned potential, and not DFT (73 atoms): 19 s on one shared H100.", "rev-vdW-DF2 force constants of an adsorbate by finite differences in our DFT code, 3 runs (73 atoms): 448 to 902 s each on 16 vCPUs (AMD EPYC, Intel Xeon)."]}